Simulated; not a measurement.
{"formula": "Cs4HTeBr", "space_group": "I4mm", "property": "effective masses", "method": {"name": "r²SCAN+rVV10 without spin–orbit coupling or phonons, as the bare bands' conductivity masses, averaged over each edge's carriers at 300 K", "program": "The DFT code and BoltzTraP2 26.3.1", "known_error": "In our tests against HSE06 with spin–orbit coupling, r²SCAN's mean masses were 8% off for the electrons of 12 semiconductors and 13% off for the holes of nine, which were mostly too light."}, "notes": ["A carrier's mass is the harmonic mean over directions.", "The distance to the next band is the least at one k-point, among the states within 0.1 eV of the edge.", "Spin–orbit coupling on its heavy atoms can change the masses markedly.", "Spin–orbit coupling splits a degenerate valence top, and can make the holes' density-of-states mass lighter.", "Values are capped at 50 mₑ. A heavier mass is only rough, and the interpolation's noise can make it far too light.", "The remaining notes are on the crystal's structure and ground state.", "The gap in r²SCAN+rVV10 is typically 20 to 30% too narrow, by our tests.", "With spin–orbit coupling a gap in r²SCAN+rVV10 is usually too narrow, so it needn't be nearer the real one than the gap without."], "values": {"electron_mass_mₑ": 0.44, "electron_masses_by_direction_mₑ": {"in the ab plane": 0.38, "along c": 0.67}, "electron_density_of_states_mass_mₑ": 0.44, "effective_density_of_conduction_states_at_300_K_per_cm3": 7.3e+18, "conduction_bottom_at": "Γ", "distance_to_the_next_conduction_band_eV": 0.55, "hole_mass_mₑ": 2.7, "hole_masses_by_direction_mₑ": {"in the ab plane": 1.8, "along c": "over 50"}, "hole_density_of_states_mass_mₑ": 6.3, "effective_density_of_valence_states_at_300_K_per_cm3": 3.9e+20, "valence_top_at": "Γ", "distance_to_the_next_valence_band_eV": 0.0}, "structure": {"cell": {"a": 5.596, "c": 19.62}, "sites": [["Cs", "2a", 0, 0, 0], ["Cs", "2a", 0, 0, 0.3522], ["Cs", "4b", 0, 0.5, 0.1719], ["H", "2a", 0, 0, 0.2035], ["Te", "2a", 0, 0, 0.5404], ["Br", "2a", 0, 0, 0.8108]], "relaxed_in": "r²SCAN+rVV10", "starting_structure": "a calculated one from the Alexandria database"}, "ground_state": {"method": "r²SCAN+rVV10", "program": "dft", "energy_above_hull_meV_per_atom": 59, "magnetic_order": "none"}, "notes_on_the_results": {"notes": ["Holes, whose edge lies at Γ: 1.81 mₑ in the ab plane and 710 along c, with a harmonic mean of 2.71. Their density-of-states mass, with all bands and valleys, is 6.28 mₑ. Two bands meet at the edge, to within 5 meV."]}, "run_times": {"this_property": ["r²SCAN+rVV10 single point with band energies, 2 runs (7 atoms, 32 k-points): 10 s (bands at 15 k-points) and 15 s (bands at 30 k-points) on 4 vCPUs (Intel Xeon).", "r²SCAN+rVV10 single point with band energies, 4 runs (7 atoms, 32 k-points): from 5 s (bands at 89 k-points) to 36 s (bands at 320 k-points) on 16 vCPUs, summing to 90 s.", "BoltzTraP2, band interpolation and Boltzmann transport (7 atoms, 6 bands, 243 irreducible k-points): 8 s on 4 vCPUs (AMD EPYC).", "Together these used 26 vCPU-minutes."]}}